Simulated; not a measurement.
{"formula": "Y2Ir4CuGa3", "space_group": "P-4m2", "property": "relaxed structure and formation energy", "method": {"name": "r²SCAN", "program": "our DFT code", "known_error": "On alloys and other crystals with few anions or none in our tests, it missed measured formation enthalpies by 0.05 eV per atom and volumes by 1.5% on average. Its competing phases and elements may have used any of our builds. Put on one zero, their energies agreed within 0.13 meV per atom in nine of ten, but about one magnetic run in fifty ended in another state."}, "notes": ["A learned potential took the relaxation's first steps, and DFT finished it. No distortion of lower symmetry was looked for, except any that an order of spins or orbitals brings, so the crystal may be unstable against one.", "The values with spin–orbit coupling rest on a further run, with no atom moved. All the others leave it out. In our tests on six compounds, our DFT code and VASP differed by 0.01 eV per atom on average in the coupling's effect on the formation energy.", "The hull is built from a list of measured and predicted phases of these elements, in the same method. Most of those were relaxed by a learned potential and then loosely by DFT, which in a few left the potential's cell as it was.", "In our tests the cohesive energies of 22 transition metals missed by 0.4 eV per atom on average, and a compound carries its elements' errors in proportion.", "The states at the Fermi level are averaged over about 0.1 eV.", "A label such as Ir1 counts that element's sites, in the structure's order.", "The formation energy is relative to hcp Y (ferromagnetic in r²SCAN, unlike the real metal; the moments lower that metal by about 40 meV per Y atom), fcc Ir, fcc Cu and α-Ga.", "Our list of phases has no other structure of this formula, so none was compared."], "values": {"formation_energy_eV_per_atom": -0.685, "energy_above_hull_meV_per_atom": 62, "cohesive_energy_eV_per_atom": 5.6, "band_gap_eV": 0.0, "states_at_fermi_level_per_eV_per_atom": 0.41, "unenhanced_sommerfeld_coefficient_mJ_per_K2_per_mol_of_atoms": 0.97, "density_g_per_cm3": 11.54, "volume_Å3_per_atom": 17.54, "magnetic_order": "none", "formation_energy_with_spin_orbit_eV_per_atom": -0.672, "band_gap_with_spin_orbit_eV": 0.0, "states_at_fermi_level_with_spin_orbit_per_eV_per_atom": 0.39, "dimensions_of_bonding": 3, "is_polar": false, "nearest_neighbours_Å": {"Ir–Ga": 2.42, "Ir–Cu": 2.5, "Y–Ir": 3.12}, "neighbours": {"Y": "8 Ir (4 at 3.12 and 4 at 3.32 Å), 6 Ga (4 at 3.14 and 2 at 3.33 Å) and 2 Cu at 3.33 Å", "Ir1 and Ir2": "4 Ga at 2.47 Å, 4 Ir at 2.89 Å and 4 Y at 3.32 Å [distorted cuboctahedron]", "Ir3": "3 Ga (1 at 2.42 and 2 at 2.50 Å), 2 Cu at 2.50 Å and 4 Y at 3.12 Å", "Cu": "4 Ir at 2.50 Å, 4 Ga at 2.89 Å and 4 Y at 3.33 Å [distorted cuboctahedron]", "Ga1": "4 Ir at 2.50 Å, 4 Cu at 2.89 Å and 4 Y at 3.33 Å [distorted cuboctahedron]", "Ga2": "5 Ir (1 at 2.42 and 4 at 2.47 Å) and 4 Y at 3.14 Å"}, "lowest_mixture_of_other_formulas": [{"formula": "Y4Ir9Ga5", "space_group": "R-3m", "share_of_atoms": 0.54, "formation_energy_eV_per_atom": -0.817, "structure_is_from": "our own calculations"}, {"formula": "Y2Ir3Ga5", "space_group": "Ibam", "share_of_atoms": 0.3, "formation_energy_eV_per_atom": -0.843, "structure_is_from": "Alexandria"}, {"formula": "Cu", "share_of_atoms": 0.1}, {"formula": "YIr2", "space_group": "Fd-3m", "share_of_atoms": 0.06, "formation_energy_eV_per_atom": -0.872, "structure_is_from": "the Materials Project"}], "energy_above_that_mixture_meV_per_atom": 62}, "structure": {"cell": {"a": 4.085, "c": 10.51}, "sites": [["Y", "2g", 0, 0.5, 0.2493], ["Ir", "1a", 0, 0, 0], ["Ir", "1b", 0.5, 0.5, 0], ["Ir", "2g", 0, 0.5, 0.6378], ["Cu", "1c", 0.5, 0.5, 0.5], ["Ga", "1d", 0, 0, 0.5], ["Ga", "2g", 0, 0.5, 0.8682]], "relaxed_in": "r²SCAN", "before_relaxation": {"source": "a calculated one from the Alexandria database", "space_group": "P-4m2", "cell": {"a": 4.137, "c": 10.531}, "sites": [["Y", "2g", 0, 0.5, 0.2459], ["Ir", "1a", 0, 0, 0], ["Ir", "1b", 0.5, 0.5, 0], ["Ir", "2g", 0, 0.5, 0.6378], ["Cu", "1c", 0.5, 0.5, 0.5], ["Ga", "1d", 0, 0, 0.5], ["Ga", "2g", 0, 0.5, 0.8687]]}}, "notes_on_the_results": {"notes": ["No lower state came from starting with parallel or opposed spins."]}, "run_times": {"relaxation_and_ground_state": ["The learned potential PET-MAD, first guess at the structure, which DFT may not use (10 atoms): 14 s on 4 vCPUs (AMD EPYC).", "Our DFT code, r²SCAN single point, 12 runs: from 12 s (10 atoms, 196 k-points, light settings) to 63 s (20 atoms, 98 k-points, spin-polarised, light settings) on 4 vCPUs (AMD EPYC), summing to 4.9 min.", "Our DFT code, r²SCAN single point (20 atoms, 108 k-points, spin-polarised, light settings): 30 s on 16 vCPUs (AMD EPYC).", "Our DFT code, r²SCAN relaxation (10 atoms, 256 k-points, 7 steps): 17 s on 16 vCPUs (AMD EPYC).", "Our DFT code, r²SCAN single point with band energies (10 atoms, 256 k-points, bands at 126 k-points): 14 s on 16 vCPUs (AMD EPYC).", "Our DFT code, r²SCAN single point with density of states (10 atoms, 147 k-points, 1,176-point k-mesh for the density of states): 40 s on 4 vCPUs (AMD EPYC).", "Our DFT code, r²SCAN+SOC single point with density of states (10 atoms, 147 k-points, 1,176-point k-mesh for the density of states): 35 s on 16 vCPUs (AMD EPYC).", "Together these used 49 vCPU-minutes."]}}